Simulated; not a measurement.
{"formula": "Ba2PdCu3Sn4", "space_group": "P-4m2", "property": "electric field gradients and quadrupole couplings", "method": {"name": "r²SCAN", "program": "our DFT code", "known_error": "In our tests on 74 crystals, 83 quadrupole couplings of various elements lay typically 10% from the measured ones, and within 25% four times in five, though small ones can be far off."}, "notes": ["The gradients are for atoms at rest. Vzz is the tensor's principal value of largest size. A coupling is the size of eQVzz/h, for the isotope's tabulated quadrupole moment Q (Stone, IAEA, INDC(NDS)-0833, 2021). A site's number counts its element's sites in the structure's order.", "Spin–orbit coupling is left out, which can move the gradients at and beside Sn. In our tests it moved some heavy elements' by next to nothing, and Bi's in Bi₂Se₃ by over half.", "The gradient at Pd is what is left of large parts that cancel. In our repeats of gradients over 0.3 × 10²¹ V/m² that passed our other checks, our DFT code's and VASP's sizes differed by over a quarter at 3 of 36 sites of Pd and 12 of 55 of Pt."], "caution": "Some of these results are doubtful; see the notes after them.", "values": {"sites": {"Ba": {"Vzz_1e21_V_per_m2": 1.51, "asymmetry": 0.38, "isotope": "137Ba", "quadrupole_coupling_size_MHz": 8.59, "highest_NQR_line_MHz": 4.4}, "Pd": {"Vzz_1e21_V_per_m2": 3.7, "asymmetry": 0.0, "isotope": "105Pd", "quadrupole_coupling_size_MHz": 59.1, "highest_NQR_line_MHz": 17.7}, "Cu1": {"Vzz_1e21_V_per_m2": 0.44, "asymmetry": 0.0, "Vzz_axis": "along c", "isotope": "63Cu", "quadrupole_coupling_size_MHz": 2.32, "highest_NQR_line_MHz": 1.16}, "Cu2": {"Vzz_1e21_V_per_m2": 0.28, "asymmetry": 0.72, "Vzz_axis": "at right angles to c", "isotope": "63Cu", "quadrupole_coupling_size_MHz": 1.48, "highest_NQR_line_MHz": 0.804}, "Sn1": {"Vzz_1e21_V_per_m2": -18.1, "asymmetry": 0.0}, "Sn2": {"Vzz_1e21_V_per_m2": -17.1, "asymmetry": 0.0}, "Sn3": {"Vzz_1e21_V_per_m2": 2.58, "asymmetry": 0.94}}}, "structure": {"cell": {"a": 4.688, "c": 10.856}, "sites": [["Ba", "2g", 0, 0.5, 0.244], ["Pd", "1a", 0, 0, 0], ["Cu", "1b", 0.5, 0.5, 0], ["Cu", "2g", 0, 0.5, 0.6293], ["Sn", "1c", 0.5, 0.5, 0.5], ["Sn", "1d", 0, 0, 0.5], ["Sn", "2g", 0, 0.5, 0.8815]], "relaxed_in": "r²SCAN", "starting_structure": "a calculated one from the Alexandria database"}, "ground_state": {"method": "r²SCAN", "program": "our DFT code", "energy_above_hull_meV_per_atom": 65, "magnetic_order": "none"}, "notes_on_the_results": {"notes": ["At Cu1, a coarser mesh of k-points changes the gradient by 6%.", "By Löwdin's projections, Cu1's d orbitals hold 9.74 electrons, and dxy + dx²−y² − (dxz + dyz)/2 − dz² is −0.01, with z along the axis of Vzz; Cu2's d orbitals hold 9.74 electrons, and dxy + dx²−y² − (dxz + dyz)/2 − dz² is +0.01, with z along the axis of Vzz. These counts move charge from anions to cations, so they compare only between sites with like neighbours, and to about 0.03 electron. A positive imbalance makes Vzz more positive, but uneven p orbitals, which aren't counted, often outweigh it.", "At Ba, Pd, Sn1, Sn2 and Sn3, a coarser mesh of k-points may change the gradient by up to a quarter, or by 0.04 × 10²¹ V/m² where it is small.", "Where the asymmetry is near 1, Vzz's sign and axis say little."]}, "run_times": {"this_property": ["Our DFT code, r²SCAN single point with electric field gradients (10 atoms, 1,620 k-points): 40 s on 16 vCPUs (AMD EPYC).", "Our DFT code, r²SCAN single point with electric field gradients (10 atoms, 768 k-points): 85 s on 4 vCPUs (AMD EPYC).", "Our DFT code, r²SCAN single point (10 atoms, 384 k-points): 53 s on 4 vCPUs (AMD EPYC).", "Together these used 20 vCPU-minutes."]}}